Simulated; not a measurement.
{"formula": "Co3InN", "space_group": "Pm-3m", "property": "phonon-limited electrical resistivity", "method": {"name": "Harmonic phonons and their coupling to each spin's electrons by linear response in PBEsol, without spin–orbit coupling, and then the Boltzmann equation with the spins held in the ground state's order, whose result our own script scales to the converged plasma energies", "program": "dft", "known_error": "It leaves out magnons and disorder of the spins, and in our tests it gave 0.24 to 0.79 times the measured resistivities of seven magnets that are ordered at 300 K, and Fe's current a polarisation of 21%, against 77% measured in a film (arXiv:2412.20531)."}, "notes": ["The mesh of phonons stands for a supercell 13 Å wide.", "The current is shared between the spins by Ziman's formula, as if only phonons scattered, and no collision flipped a spin.", "Magnons and disorder of the spins are left out. They add to the resistivity and mix the two spins' currents, the more so the nearer the ordering temperature is, which isn't calculated here.", "A magnet's phonons are interpolated plainly, with no correction from the mesh for the Fermi surface, which can put λ a fifth or more off.", "These numbers are for spins that are held in order, which can itself make directions differ. If the real crystal orders only below 300 K, or not at all, then at 300 K its current isn't polarised, and any disordered moments may scatter more than the phonons do.", "It's in PBEsol since we don't run r²SCAN's linear response on magnets.", "The remaining notes are on the crystal's structure and ground state.", "r²SCAN can give a metal moments that are too large, or that the real one lacks, and can choose the wrong order.", "r²SCAN puts the magnetic metals Cr, Fe and Co too low in energy beside many of their compounds, so this crystal's energy above the hull may be too high."], "caution": "Some of these results are doubtful; see the notes after them.", "values": {"resistivity_300K_microohm_cm": 29, "current_weighted_mean_free_path_300K_nm": 6.9, "currents_spin_polarisation_towards_the_majority_percent": 20, "carriers_by_spin": {"majority": {"plasma_energy_eV": 2.6, "states_at_fermi_level_per_eV_per_atom": 0.25, "electron_phonon_coupling_lambda": 0.35, "transport_electron_phonon_coupling": 0.33}, "minority": {"plasma_energy_eV": 2.2, "states_at_fermi_level_per_eV_per_atom": 0.36, "electron_phonon_coupling_lambda": 0.31, "transport_electron_phonon_coupling": 0.35}}}, "structure": {"cell": {"a": 3.821}, "sites": [["Co", "3c", 0, 0.5, 0.5], ["In", "1a", 0, 0, 0], ["N", "1b", 0.5, 0.5, 0.5]], "relaxed_in": "r²SCAN", "starting_structure": "a calculated one from the Materials Project"}, "ground_state": {"method": "r²SCAN", "program": "dft", "energy_above_hull_meV_per_atom": 41, "magnetic_order": "ferromagnetic"}, "notes_on_the_results": {"notes": ["The values aren't for the structure given, but for the one to which it relaxes again in PBEsol, where its volume is 2.3% smaller. The moments within its atoms' spheres are 25% below the ground state's, and its net moment is 2.60 μB per formula unit, against the ground state's 3.29.", "Any mean free path isn't scaled to the converged plasma energies, and its convergence wasn't checked. With an eighth of the points on the mesh for the Fermi surface, the resistivity differs by 2%. For any spin that carries much of the current, the full mesh's density of states is within 3% of the converged one. The phonons' own mesh wasn't refined."]}, "run_times": {"this_property": ["PBEsol single point, 2 runs (5 atoms, spin-polarised): 5 s (256 k-points) and 5 s (1,458 k-points) on 4 vCPUs (AMD EPYC).", "PBEsol relaxation (5 atoms, 686 k-points, spin-polarised, 5 steps): 10 s on 4 vCPUs (AMD EPYC).", "PBEsol DFPT electron–phonon coupling with its ground state and Boltzmann resistivity (5 atoms, 864 k-points, 32-point q-mesh, 16,384-point fine k- and q-mesh, spin-polarised): 6.6 min on 60 vCPUs (Intel Xeon).", "Together these used 6.7 vCPU-hours."]}}